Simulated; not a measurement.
{"material": "amorphous Nd₀.₆Ga₀.₄O₀.₉₁N₀.₃₉ on InP", "family": "amorphous insulators on silicon, germanium and other cubic channels", "design": {"channel": "InP", "host": "Nd", "guest": "Ga", "share": 0.4, "nitrogen": 0.3}, "what": "one cell of amorphous Nd₀.₆Ga₀.₄O₀.₉₁N₀.₃₉", "formula": "Ga18Nd27N17O42", "method": "Quenched from the melt with the learned potential PET-MAD, which also gave the vibrations, and relaxed with its cell in r²SCAN (our DFT code). The gap with vibrations is from one snapshot, so its difference from the gap at rest is noisy. A gap is at Γ. It passes over one filled level for every 20 anions, and up to as many empty ones that are spread over fewer than ten atoms. The optical permittivity is from r²SCAN in VASP.", "check_against_measurements": {"summary": "This method failed its check, against internal photoemission from one group on 12 channels and photoemission from seven groups on silicon. Between channels, a change in the insulator's conduction edge over the channel's valence edge was 0.68 eV off (root mean square), where 0.5 was allowed and predicting no change gives 0.70. A change of insulator was 0.69 eV off for electrons, against 0.64, and 0.87 for holes, against 0.92. Without silica, both were about twice as far off as predicting no change. Against internal photoemission, the conduction edges of insulators other than silica lay 0.5 eV too low on silicon, on average, and 0.5 eV too high on germanium. Barriers for holes were 0.7 eV too high on average, and Al₂O₃'s and HfO₂'s on silicon 0.9 to 2.3 eV too high. Nine of the alloy channels weren't compared, SiGe among them. The channel's gap, which the barrier for electrons subtracts, is unchecked, as are the density, the permittivity and the bonds.", "properties": {}}, "known_limit": "Where our DFT code holds a lanthanide's 4f shell in the core, it uses pslibrary's PAW files with an added f projector. That projector was set by agreement with VASP, so a repeat in VASP isn't wholly independent.", "caveats": ["The learned potential treated Nd as La. DFT has Nd with its 4f shell in the core, so the edges leave out any 4f levels.", "By our own rule, a cell is partly crystallised if its cations' strongest Bragg peak is over half a perfect crystal's. Glassy ones have 0.15 to 0.4 of it, and some lie between.", "The hybrid's gaps of these glasses can miss those of real films by about 2 eV either way. Silica's is 9.9 eV against a measured 8.9 (Afanas'ev and Stesmans, 2000)."], "quench_ps": 13.8, "partly_crystallised": false, "density_g_cm3": 6.29, "optical_permittivity_zz": 4.665, "gap_ev": {"r2scan": 2.273, "hse06": 3.055, "dielectric_dependent_pbe0": 3.507, "dielectric_dependent_pbe0_with_vibrations": 3.286}, "cations": {"Ga": {"anions_around": 4.0, "median_bond_angstrom": 1.9}, "Nd": {"anions_around": 6.185, "median_bond_angstrom": 2.431}}, "largest_force_left_ev_angstrom": 0.03, "structure_from_learned_potential": {"lattice_angstrom": [[11.837, 0.0, 0.0], [0.0, 11.837, 0.0], [0.0, 0.0, 11.837]], "sites_fractional": [["O", 0.9221, 0.9463, 0.6625], ["O", 0.2381, 0.8882, 0.3635], ["O", 0.748, 0.5852, 0.8501], ["Nd", 0.0772, 0.8044, 0.463], ["N", 0.9273, 0.5432, 0.349], ["O", 0.5121, 0.5824, 0.8912], ["Nd", 0.6098, 0.3377, 0.2943], ["Nd", 0.6006, 0.9554, 0.1668], ["Nd", 0.0964, 0.9135, 0.7667], ["O", 0.6985, 0.7833, 0.6129], ["Nd", 0.3304, 0.9925, 0.5098], ["O", 0.2314, 0.8236, 0.1288], ["N", 0.7068, 0.6585, 0.0822], ["Nd", 0.9493, 0.8542, 0.0397], ["Nd", 0.2131, 0.0158, 0.214], ["O", 0.3163, 0.5076, 0.6011], ["Ga", 0.9017, 0.0374, 0.5313], ["Nd", 0.6584, 0.7586, 0.9123], ["O", 0.9731, 0.6687, 0.1304], ["O", 0.7538, 0.3711, 0.4315], ["Ga", 0.5535, 0.9983, 0.782], ["Ga", 0.4535, 0.123, 0.3007], ["Ga", 0.2686, 0.7598, 0.2655], ["Nd", 0.3407, 0.5633, 0.4087], ["N", 0.5016, 0.1102, 0.8794], ["N", 0.7595, 0.0096, 0.4585], ["Ga", 0.9561, 0.5372, 0.5048], ["O", 0.7631, 0.428, 0.1966], ["O", 0.8154, 0.1345, 0.7616], ["N", 0.1776, 0.344, 0.8492], ["Ga", 0.6055, 0.0528, 0.4856], ["O", 0.7164, 0.1145, 0.1379], ["O", 0.9392, 0.1871, 0.5667], ["O", 0.257, 0.6, 0.8222], ["Nd", 0.1392, 0.6174, 0.0034], ["N", 0.9539, 0.2663, 0.2907], ["Ga", 0.9599, 0.1834, 0.7228], ["N", 0.4215, 0.7145, 0.2793], ["O", 0.8855, 0.7838, 0.4315], ["Ga", 0.8645, 0.3965, 0.3184], ["N", 0.6632, 0.3446, 0.8594], ["N", 0.8265, 0.5263, 0.5999], ["O", 0.4764, 0.4431, 0.2081], ["Nd", 0.8084, 0.6998, 0.2527], ["Nd", 0.6578, 0.5854, 0.5098], ["Ga", 0.023, 0.3807, 0.8911], ["Ga", 0.6252, 0.4946, 0.8177], ["N", 0.2581, 0.0408, 0.9281], ["O", 0.0841, 0.1113, 0.7714], ["O", 0.4935, 0.8364, 0.7826], ["Nd", 0.1128, 0.2524, 0.4376], ["O", 0.5735, 0.5221, 0.6722], ["Ga", 0.5412, 0.2536, 0.8352], ["Nd", 0.1382, 0.4849, 0.6935], ["N", 0.5109, 0.9736, 0.3677], ["N", 0.4594, 0.7451, 0.5329], ["O", 0.5213, 0.4606, 0.4374], ["Nd", 0.878, 0.0659, 0.2664], ["O", 0.1998, 0.887, 0.6141], ["O", 0.9192, 0.0263, 0.9278], ["O", 0.9478, 0.3352, 0.7524], ["O", 0.8625, 0.8177, 0.8561], ["Nd", 0.0807, 0.1335, 0.986], ["Ga", 0.0246, 0.3195, 0.156], ["O", 0.4289, 0.3136, 0.7456], ["O", 0.157, 0.2127, 0.1543], ["O", 0.8048, 0.8903, 0.1798], ["Nd", 0.8938, 0.6558, 0.7389], ["O", 0.1227, 0.8087, 0.9236], ["Ga", 0.0571, 0.5699, 0.2561], ["Nd", 0.4091, 0.6464, 0.7085], ["O", 0.2676, 0.1851, 0.5789], ["Nd", 0.7919, 0.3374, 0.6219], ["O", 0.6563, 0.7647, 0.3757], ["O", 0.5524, 0.2007, 0.4605], ["O", 0.2789, 0.3725, 0.3857], ["Nd", 0.3357, 0.8637, 0.9729], ["Nd", 0.2724, 0.1828, 0.7731], ["O", 0.3021, 0.1189, 0.355], ["N", 0.5325, 0.001, 0.6226], ["Ga", 0.4982, 0.8057, 0.3842], ["N", 0.1032, 0.4585, 0.1527], ["Nd", 0.8329, 0.5145, 0.0251], ["O", 0.4034, 0.0217, 0.1184], ["O", 0.0443, 0.6449, 0.5944], ["O", 0.3195, 0.5409, 0.0615], ["O", 0.053, 0.4092, 0.5286], ["O", 0.3793, 0.273, 0.0105], ["Nd", 0.5064, 0.6154, 0.1213], ["Ga", 0.3875, 0.1185, 0.9948], ["Nd", 0.3572, 0.4391, 0.9034], ["Ga", 0.8333, 0.9719, 0.7985], ["O", 0.0255, 0.0067, 0.1418], ["Ga", 0.549, 0.841, 0.6241], ["Nd", 0.7727, 0.1813, 0.9614], ["O", 0.518, 0.8225, 0.039], ["N", 0.9973, 0.5408, 0.8793], ["O", 0.6877, 0.9627, 0.8557], ["Nd", 0.4168, 0.3255, 0.5416], ["Ga", 0.7546, 0.8493, 0.4776], ["O", 0.0129, 0.0152, 0.4205], ["Nd", 0.2918, 0.3651, 0.1804], ["N", 0.1651, 0.6586, 0.3337], ["N", 0.946, 0.2944, 0.0087]]}, "structure_after_r2scan": {"lattice_angstrom": [[11.728, 0.031, 0.117], [0.031, 11.551, 0.081], [0.117, 0.081, 11.81]], "sites_fractional": [["O", 0.9145, 0.9433, 0.6573], ["O", 0.2413, 0.8884, 0.3582], ["O", 0.7477, 0.5822, 0.8621], ["Nd", 0.0832, 0.798, 0.4574], ["N", 0.9306, 0.5464, 0.358], ["O", 0.5117, 0.5792, 0.8966], ["Nd", 0.6066, 0.3566, 0.3017], ["Nd", 0.6157, 0.9323, 0.1574], ["Nd", 0.0755, 0.8891, 0.7548], ["O", 0.6964, 0.7847, 0.6154], ["Nd", 0.3234, 0.9823, 0.5111], ["O", 0.2437, 0.8261, 0.1242], ["N", 0.7022, 0.6893, 0.0823], ["Nd", 0.9375, 0.8554, 0.0388], ["Nd", 0.2121, 0.018, 0.2037], ["O", 0.3144, 0.5008, 0.5947], ["Ga", 0.9078, 0.0377, 0.5252], ["Nd", 0.648, 0.7585, 0.9022], ["O", 0.9657, 0.6701, 0.1234], ["O", 0.7464, 0.3729, 0.4424], ["Ga", 0.5443, 0.0002, 0.7768], ["Ga", 0.448, 0.0954, 0.3074], ["Ga", 0.276, 0.7604, 0.2617], ["Nd", 0.3549, 0.5589, 0.3998], ["N", 0.4794, 0.1159, 0.8663], ["N", 0.7652, 0.0133, 0.4534], ["Ga", 0.9611, 0.5355, 0.513], ["O", 0.7591, 0.4585, 0.2121], ["O", 0.8213, 0.1385, 0.7577], ["N", 0.1812, 0.3324, 0.8598], ["Ga", 0.6081, 0.0497, 0.4738], ["O", 0.717, 0.1087, 0.1329], ["O", 0.9535, 0.1849, 0.5687], ["O", 0.2528, 0.601, 0.8204], ["Nd", 0.1381, 0.6202, 0.0008], ["N", 0.9464, 0.2664, 0.2957], ["Ga", 0.9756, 0.1735, 0.7242], ["N", 0.4302, 0.7151, 0.2739], ["O", 0.8927, 0.7858, 0.428], ["Ga", 0.8616, 0.4005, 0.3294], ["N", 0.6712, 0.3371, 0.8253], ["N", 0.8305, 0.5218, 0.6116], ["O", 0.4615, 0.4606, 0.23], ["Nd", 0.8093, 0.6946, 0.2585], ["Nd", 0.6659, 0.5779, 0.517], ["Ga", 0.0243, 0.3781, 0.8963], ["Ga", 0.627, 0.4949, 0.8162], ["N", 0.2671, 0.0521, 0.9768], ["O", 0.0917, 0.0864, 0.7812], ["O", 0.4823, 0.838, 0.7764], ["Nd", 0.1096, 0.2432, 0.4314], ["O", 0.5719, 0.5458, 0.6792], ["Ga", 0.5425, 0.2523, 0.8113], ["Nd", 0.1399, 0.4793, 0.6941], ["N", 0.5271, 0.9624, 0.3589], ["N", 0.4474, 0.7547, 0.5304], ["O", 0.5239, 0.454, 0.4514], ["Nd", 0.877, 0.0643, 0.2639], ["O", 0.194, 0.8753, 0.6092], ["O", 0.9057, 0.0313, 0.9319], ["O", 0.9668, 0.3294, 0.7522], ["O", 0.8632, 0.8193, 0.8512], ["Nd", 0.0754, 0.1297, 0.9866], ["Ga", 0.0184, 0.3182, 0.1587], ["O", 0.4211, 0.3172, 0.7358], ["O", 0.1528, 0.214, 0.1581], ["O", 0.8097, 0.8882, 0.1929], ["Nd", 0.8938, 0.6481, 0.7464], ["O", 0.1168, 0.8155, 0.9268], ["Ga", 0.0618, 0.5669, 0.2626], ["Nd", 0.4025, 0.6445, 0.6979], ["O", 0.263, 0.1694, 0.5862], ["Nd", 0.8029, 0.3279, 0.633], ["O", 0.6624, 0.751, 0.3867], ["O", 0.5338, 0.192, 0.407], ["O", 0.2769, 0.3678, 0.3821], ["Nd", 0.3252, 0.8636, 0.9554], ["Nd", 0.2768, 0.1731, 0.7826], ["O", 0.2998, 0.1194, 0.3535], ["N", 0.5277, 0.0099, 0.6139], ["Ga", 0.5037, 0.799, 0.383], ["N", 0.0955, 0.4613, 0.1484], ["Nd", 0.8397, 0.5316, 0.0319], ["O", 0.4449, 0.0721, 0.1531], ["O", 0.0463, 0.648, 0.6038], ["O", 0.3155, 0.5433, 0.059], ["O", 0.06, 0.4062, 0.5296], ["O", 0.3999, 0.2926, 0.0277], ["Nd", 0.5001, 0.6209, 0.1136], ["Ga", 0.4015, 0.1348, 0.0122], ["Nd", 0.3557, 0.4402, 0.9009], ["Ga", 0.8264, 0.9748, 0.7969], ["O", 0.0261, 0.0042, 0.1389], ["Ga", 0.5461, 0.8429, 0.6191], ["Nd", 0.7748, 0.186, 0.9599], ["O", 0.5024, 0.8299, 0.0279], ["N", 0.9985, 0.5407, 0.8811], ["O", 0.6777, 0.9635, 0.8516], ["Nd", 0.3969, 0.3149, 0.5332], ["Ga", 0.7605, 0.8478, 0.4798], ["O", 0.0216, 0.0189, 0.4138], ["Nd", 0.2833, 0.3744, 0.1781], ["N", 0.1734, 0.6546, 0.3319], ["N", 0.9383, 0.2944, 0.0137]]}, "run_times": ["r²SCAN and HSE06 on the channel's crystal in our DFT code (8 atoms): 28 s on 16 vCPUs (AMD EPYC).", "melt, quench and vibrations of the glass with PET-MAD, 6 runs (104 atoms): 2,461 to 2,676 s each on 4 vCPUs (AMD EPYC).", "r²SCAN relaxation of the glass in our DFT code, 6 runs (104 atoms): 137 to 1,265 s each on 16 vCPUs (AMD EPYC, Intel Xeon).", "levels of the glass in our DFT code, once with HSE06 and twice with dielectric-dependent PBE0, 6 runs (104 atoms): 295 to 627 s each on 16 vCPUs (AMD EPYC, Intel Xeon).", "melt and quench of the insulator on the channel with PET-MAD, 10 runs (248 atoms): 745 to 1,504 s each on 16 vCPUs (AMD EPYC, Intel Xeon).", "r²SCAN relaxation of the stack in our DFT code, 10 runs (248 atoms): 373 to 934 s each on 16 vCPUs (AMD EPYC, Intel Xeon)."]}